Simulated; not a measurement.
{"formula": "Sc5Sb", "space_group": "Cmmm", "property": "plasma frequency and Fermi velocity", "method": {"name": "r²SCAN", "program": "The DFT code and BoltzTraP2 26.3.1", "known_error": "In our tests on 28 metals, its plasma frequencies missed the measured ones by 13% in the median and were mostly too high, most of all in the magnets Fe and FeSn, at 1.7 and 2.6 times the measured."}, "notes": ["BoltzTraP2 interpolated the bands from 650 irreducible k-points. The sums over the Fermi surface are at 300 K, without spin–orbit coupling. The plasma frequency is Drude's, unscreened. All electrons are taken to have one mean free path λ, which isn't calculated. Correlations that make electrons heavier are left out.", "These are the figures of the magnetic order that is given, and can change much with that order.", "The remaining notes are on the crystal's structure and ground state.", "r²SCAN can give a metal moments that are too large, or that the real one lacks, and can choose the wrong order."], "caution": "The crystal's structure or ground state is in some doubt; see the notes after the results.", "structure": {"cell": {"a": 4.443, "b": 14.408, "c": 4.407}, "sites": [["Sc", "2a", 0, 0, 0], ["Sc", "4i", 0, 0.3334, 0], ["Sc", "4j", 0, 0.1637, 0.5], ["Sb", "2c", 0.5, 0, 0.5]], "relaxed_in": "r²SCAN", "starting_structure": "a calculated one from the Alexandria database"}, "values": {"plasma_frequency_eV": 2.4, "rms_fermi_velocity_1e5_m_per_s": 2.38, "resistivity_times_mean_free_path_1e-16_ohm_m2": 22.2, "lowest_plasma_frequency_eV": 2.37, "highest_plasma_frequency_eV": 2.45, "resistivity_times_mean_free_path_along_best_axis_1e-16_ohm_m2": 20.1, "resistivity_times_mean_free_path_along_worst_axis_1e-16_ohm_m2": 23.5, "spin_polarisation_of_current_percent": -3}, "ground_state": {"method": "r²SCAN", "program": "dft", "energy_above_hull_meV_per_atom": 94, "magnetic_order": "ferromagnetic", "kind_of_order_is_decided_in_this_method": false}, "notes_on_the_results": {"notes": ["The plasma frequency is 2.45 eV along b, 2.37 along a and 2.37 along c, with a root mean square of 2.40.", "The resistivity times λ is 20.1 × 10⁻¹⁶ Ω m² along b, 23.3 along a and 23.5 along c, with a harmonic mean of 22.2.", "The mean plasma frequency is 1.67 eV for the majority spin and 1.72 eV for the minority spin, which add in squares. In these sums the two spins have 0.60 and 0.31 states per eV and atom, with root-mean-square velocities of 2.05 and 2.92 × 10⁵ m/s. With one relaxation time, the current's spin polarisation is 3%, in favour of the minority spin.", "The remaining notes are on the crystal's structure and ground state.", "The magnetic order is undecided, since the lowest states are too close to rank with confidence."]}, "run_times": {"this_property": ["r²SCAN single point with band energies, 5 runs (6 atoms, 720 k-points, spin-polarised): from 13 s (bands at 102 k-points) to 24 s (bands at 264 k-points) on 16 vCPUs (AMD EPYC), summing to 1.7 min.", "BoltzTraP2, band interpolation and Boltzmann transport, 3 runs (6 atoms): from 4 s (13 bands, 102 irreducible k-points) to 7 s (14 bands, 650 irreducible k-points) on 4 vCPUs (AMD EPYC), summing to 16 s.", "Together these used 28 vCPU-minutes."]}}